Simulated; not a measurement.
{"formula": "RbNa2SbO4", "space_group": "I-42m", "property": "band gap", "method": {"name": "HSE06, without phonons or spin–orbit coupling, but for the values that name the coupling", "program": "dft", "known_error": "In our tests on crystals other than halides to which it gave 4 to 6 eV, HSE06 missed 14 measured band gaps by 0.4 eV on average, nearly always too narrow, and 28 edges of absorption by as much, either way."}, "notes": ["The change that spin–orbit coupling makes to the gap is from HSE06 made self-consistent with it.", "Coordinates of k are in the reciprocal axes of the conventional cell."], "structure": {"cell": {"a": 5.951, "c": 7.659}, "sites": [["Rb", "2a", 0, 0, 0], ["Na", "4d", 0, 0.5, 0.25], ["Sb", "2b", 0, 0, 0.5], ["O", "8i", 0.1842, 0.1842, 0.3596]], "relaxed_in": "r²SCAN", "starting_structure": "a calculated one, made by putting other elements into a structure from the Materials Project or the Crystallography Open Database and relaxing it with the learned potential PET-OMat"}, "values": {"band_gap_eV": 4.48, "gap_type": "indirect, but nearly direct", "valence_top_at": "zone-boundary point k = (0.5, 0.5, 0)", "conduction_bottom_at": "Γ", "least_direct_gap_eV": 4.5, "least_direct_gap_at": "Γ", "band_gap_with_spin_orbit_eV": 4.48, "gap_type_with_spin_orbit": "direct, or nearly so", "least_direct_gap_with_spin_orbit_eV": 4.48}, "ground_state": {"method": "r²SCAN", "program": "dft", "energy_above_hull_meV_per_atom": 48, "band_gap_eV": 3.35, "band_gap_with_spin_orbit_eV": 3.35, "magnetic_order": "none"}, "run_times": {"this_property": ["HSE06 single point with band energies, 2 runs (8 atoms): 8 s (3×3×3 k-mesh, bands at 1 k-point) and 19 s (75 k-points, bands at 5 k-points) on 16 vCPUs (Intel Xeon).", "HSE06+SOC single point with band energies (8 atoms, 3×3×3 k-mesh, bands at 1 k-point): 28 s on 16 vCPUs (Intel Xeon).", "Together these used 15 vCPU-minutes."]}}